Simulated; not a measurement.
{"formula": "RbAuUSe2S", "space_group": "C2/m", "property": "band gap", "method": {"name": "HSE06, without phonons or spin–orbit coupling", "program": "dft", "known_error": "We have no test on such magnets, and in our tests on four magnetic dioxides of actinides HSE06 missed the measured gap by 0.3 eV on average."}, "notes": ["Whether the gap is direct is judged in the zone of the magnetic cell, which is 4 times as large as the crystal's primitive cell and folds its bands.", "Spin–orbit coupling, which is left out, splits a partly filled f shell, and may change this gap markedly.", "The remaining notes are on the crystal's structure and ground state.", "A partly filled 5f shell has several states in r²SCAN, and a calculation can end in one that is up to 0.1 eV per atom above the lowest, with another gap and another ranking of the magnetic orders.", "The ground state's moments on uranium are the spins alone, without the orbital moments that spin–orbit coupling brings. The real moments on uranium, and their order, may be quite different, or they may vanish.", "r²SCAN puts the filled 5f levels of uranium too high and the empty ones too low, so the real gap may be much wider than r²SCAN's.", "r²SCAN+rVV10 can choose the wrong magnetic order, or give one to a crystal that really has none."], "caution": "The crystal's structure or ground state is in some doubt; see the notes after the results.", "values": {"band_gap_eV": 2.03, "gap_type": "direct", "least_direct_gap_eV": 2.03, "band_gap_with_spin_orbit_eV": null}, "structure": {"cell": {"a": 14.837, "b": 4.139, "c": 10.683, "beta": 90.75}, "sites": [["Rb", "4i", 0.2495, 0, 0.2671], ["Au", "4i", 0.4535, 0, 0.75], ["U", "2a", 0, 0, 0], ["U", "2c", 0, 0, 0.5], ["Se", "4i", 0.0689, 0, 0.7504], ["Se", "4i", 0.368, 0, 0.9537], ["S", "4i", 0.3818, 0, 0.542]], "relaxed_in": "r²SCAN+rVV10", "starting_structure": "a calculated one from the Open Quantum Materials Database"}, "ground_state": {"method": "r²SCAN+rVV10", "program": "dft", "energy_above_hull_meV_per_atom": 6, "band_gap_eV": 0.68, "band_gap_with_spin_orbit_eV": 0.56, "magnetic_order": "antiferromagnetic"}, "notes_on_the_results": {"notes": ["HSE06 with spin–orbit coupling isn't set up here for magnets. The change that the coupling makes in r²SCAN+rVV10 would leave a gap of 1.91 eV, but what it does to this partly filled shell there needn't hold in HSE06.", "The remaining notes are on the crystal's structure and ground state.", "In its magnetic order, a distortion shifts atoms by up to 0.02 Å, which is averaged out in the structure that is given.", "The ground state's band edges weren't searched for again with spin–orbit coupling, so its gap with that may be too wide."]}, "run_times": {"this_property": ["HSE06 single point with band energies, with its SCF unconverged, 2 runs (48 atoms, 4 k-points, bands at 2 k-points, spin-polarised): 11 to 23 min each on 32 vCPUs (Intel Xeon).", "PBEsol+U single point, with its SCF unconverged, 2 runs (48 atoms, 2 k-points, spin-polarised): 11 to 19 min each on 4 vCPUs (Intel Xeon).", "PBEsol+U single point (48 atoms, 2 k-points, spin-polarised): 13 min on 16 vCPUs (Intel Xeon).", "PBEsol+U search for the lowest filling of the orbitals, with its SCF unconverged (48 atoms, 2 k-points, spin-polarised, light settings): 4.6 min on 4 vCPUs (Intel Xeon).", "HSE06 single point with band energies (48 atoms, 4 k-points, bands at 2 k-points, spin-polarised): 98 min on 32 vCPUs (Intel Xeon).", "Together these used 76 vCPU-hours."]}}